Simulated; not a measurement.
{"formula": "Sr3OsO6", "space_group": "P-1", "property": "electronic permittivity and Born charges", "method": {"name": "HSE06 perturbation theory, with the ions held, on the structure from r²SCAN, in its magnetic order", "program": "dft", "known_error": "In our tests of HSE06 on 15 magnetic insulators, beside four in which it gave no value or didn't finish, the electronic permittivity was typically 6% from the measured one, and no crystal's mean error was much over 10%, except in two compounds of Eu, whose values were 20 and 51% too high, but no tested crystal had a moment on a 4d or 5d metal."}, "notes": ["HSE06, or a U, can also open a gap in a crystal that is really a metal, and an insulator's response then doesn't apply to it.", "The indices and the reflectance, at normal incidence, hold well below the gap and above the vibrations, and the polarisability is by Clausius and Mossotti's relation. A single permittivity is a mean over directions, and the single index and the reflectance follow from the mean electronic permittivity. The principal indices are listed lowest first, and the birefringence is their spread.", "Tensors have x along a and y in the plane of a and b, and a Born tensor is that of the atom at its site's listed position, with a row for each direction of the field. An element's sites are numbered in the structure's order.", "The structure's stability wasn't tested in HSE06.", "The remaining notes are on the crystal's structure and ground state.", "Without a U, r²SCAN can turn an insulating oxide or halide with moments into a metal.", "The magnetic orders were compared without spin–orbit coupling, which is strong on Os, and can change which is lowest.", "r²SCAN can give a metal moments that are too large, or that the real one lacks, and can choose the wrong order."], "caution": "Some of these results are doubtful; see the notes after them.", "structure": {"cell": {"a": 5.825, "b": 5.846, "c": 5.914, "alpha": 90.05, "beta": 118.63, "gamma": 119.01}, "sites": [["Sr", "1a", 0, 0, 0], ["Sr", "2i", 0.4953, 0.2598, 0.7248], ["Os", "1g", 0, 0.5, 0.5], ["O", "2i", 0.0238, 0.7999, 0.362], ["O", "2i", 0.0687, 0.6798, 0.816], ["O", "2i", 0.4542, 0.6741, 0.6787]], "relaxed_in": "r²SCAN", "starting_structure": "a calculated one from the Open Quantum Materials Database"}, "values": {"electronic_permittivity": 4.32, "refractive_index": 2.08, "principal_refractive_indices": [2.037, 2.099, 2.101], "birefringence": 0.064, "reflectance_below_the_gap": 0.123, "electronic_polarisability_Å3_per_formula_unit": 18.5, "electronic_permittivity_tensor": [[4.28, -0.05, -0.12], [-0.05, 4.39, -0.05], [-0.12, -0.05, 4.3]], "born_charges_e": [{"site": "Sr1", "mean": 3.13, "tensor": [[2.92, -0.04, 0.38], [0.03, 3.13, -0.26], [-0.32, 0.39, 3.34]]}, {"site": "Sr2", "mean": 2.51, "tensor": [[2.54, 0.02, -0.09], [0.03, 2.53, 0.06], [0.13, -0.13, 2.46]]}, {"site": "Os", "mean": 6.73, "tensor": [[6.47, -0.47, -0.6], [-0.43, 6.99, -0.31], [-0.6, -0.27, 6.73]]}, {"site": "O1", "mean": -2.53, "tensor": [[-1.64, 0.4, -0.08], [0.36, -3.94, 0.94], [-0.03, 0.87, -2.01]]}, {"site": "O2", "mean": -2.52, "tensor": [[-2.35, 0.46, 1.24], [0.43, -1.77, -0.42], [1.16, -0.48, -3.45]]}, {"site": "O3", "mean": -2.39, "tensor": [[-3.24, -0.63, -0.96], [-0.62, -1.88, -0.3], [-0.79, -0.32, -2.05]]}]}, "ground_state": {"method": "r²SCAN", "program": "dft", "energy_above_hull_meV_per_atom": 30, "magnetic_order": "antiferromagnetic"}, "notes_on_the_results": {"notes": ["The crystal has no gap in r²SCAN, and a separate run found one of 1.04 eV in HSE06. That gap is without spin–orbit coupling, which could narrow or close it.", "Where the gap without exact exchange is narrow or closed, as it is here, HSE06's electronic permittivity can be far off.", "The remaining notes are on the crystal's structure and ground state.", "The crystal lies 30 meV per atom above another structure of this formula, one built by analogy with a form of Sr₃TeO₆, in space group P-1 too but with its atoms arranged differently."]}, "run_times": {"this_property": ["HSE06 single point (20 atoms, 24 k-points, spin-polarised): 43 s on 16 vCPUs (AMD EPYC).", "HSE06 DFPT permittivity and Born charges with their ground state (20 atoms, 24 k-points, further k-points of its own for the field's response, spin-polarised): 9.8 min on 32 vCPUs (AMD EPYC).", "Together these used 5.4 vCPU-hours."]}}